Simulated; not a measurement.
{"title": "On bare CaO(100), B(CH₃)₃ converts the oxide: one Ca atom leaves with CH₃ ligands, and the rest of the reagent stays", "sort": "conversion", "process": "A model of a step in thermal atomic layer etching. Materials and reagents are varied systematically, so this pair needn't be a known or workable etch.", "surface": "bare CaO(100). The reacting atom is one of the top Ca atoms, chosen for its low coordination. It starts with 5 O as neighbours.", "notation": "Each energy is that of its equation's right side less the left, so it's negative where energy is released. What isn't in square brackets is a gas.", "series": [{"series": "On oxides, B(CH₃)₃ converts the oxide: a metal atom leaves with CH₃ ligands, and the rest of the reagent stays", "what_changes": "the surface", "here": "bare CaO(100)"}, {"series": "On the (100) face of a rock-salt oxide, B(CH₃)₃ converts the oxide: a metal atom leaves with CH₃ ligands, and the rest of the reagent stays", "what_changes": "the compound", "here": "CaO"}, {"series": "On bare CaO(100), a reagent converts the oxide: one Ca atom leaves with CH₃ ligands, and the rest of the reagent stays", "what_changes": "the reagent", "here": "B(CH₃)₃"}, {"series": "On bare CaO(100), M(CH₃)₃ converts the oxide: one Ca atom leaves with CH₃ ligands, and the rest of the reagent stays", "what_changes": "the central atom M", "here": "B"}], "method": {"slab": "The slab was cut from the crystal, at r²SCAN+rVV10's lattice, as a stoichiometric and nonpolar one whose ending the learned potential PET-MAD chose. Both its sides were relaxed in r²SCAN+rVV10 before its lowest atoms were held. For this record DFT relaxed all but the 24 held atoms of the slab's 96 (Ca₄₈O₄₈), in a periodic cell of 12.19 by 12.19 Å at 67° (1.37 nm²) that is 27.5 Å high.", "dft": "Plane-wave PAW DFT in our DFT code, with a cutoff of 570 eV (around which the plane waves fade out), the Γ point alone, Gaussian smearing of 0.02 eV and a dipole correction. Each gas is one molecule in a box, at the same cutoff. Structures were converged on r²SCAN+rVV10's own forces, to 0.03 eV/Å unless a doubt says otherwise, by our optimiser, in which a learned potential only chooses the next point. Each energy is then a single point with a search for lower electronic states, magnetic ones included. The values in HSE06-D3(BJ), rev-vdW-DF2, RPBE and ωB97M-V are such single points on r²SCAN+rVV10's structures, and not those methods' own minima or saddles. RPBE has no dispersion term, so can put a state that dispersion binds, as it does a large adsorbed molecule, far too high.", "search": "Each changed surface was searched with the potential PET-MAD-S 1.6, learned from r²SCAN without spin, with D3(BJ) added, in 432 relaxations from random starts, short hot dynamics, ligands placed anew and hops of anions. Only forms in which every ligand is whole and bonded to some metal atom or the new centre, and no other metal atom has moved by over 1.6 Å, were counted. Those counts include a deeper search, from new starts and with more moves of anions, for the surface with 1 B in place of its Ca atom, and 1 CH₃ adsorbed. Molecules' shapes and spins were searched with the learned potential OrbMol-v2. DFT relaxed the lowest one or few of each, and its own lowest is given. A lower form may exist."}, "known_errors": ["This sort of step hasn't been checked against measurements on surfaces.", "A search with twice the effort and another seed led DFT to a form of one of the changed surfaces over 0.1 eV lower in 11 of 46 repeated cases (by up to 1.33 eV). Those repeats were made without any deeper search. On halides, slabs with 1.5 to 2.1 times the atoms changed 12 cases' energies by 0.076 eV on average (2.1% of their mean size), and by at most 0.22. VASP, on the same structures and where it found the same total moments, changed 26 cases' energies by 0.035 eV on average (1.3% of their mean size), and by at most 0.18. A finer k-mesh changed 24 cases' energies by 0.007 eV on average (0.2% of their mean size), and by at most 0.08.", "With two or more ligands on the atom, one search alone can miss a far lower form. ", "Molecules and crystals passed our check of the changes between like cases, against measured or tabulated enthalpies, which include the vibrations that these energies lack. r²SCAN+rVV10's mean errors, with their shares of the enthalpies' mean size, were 0.17 eV (5%) for 19 sublimations of halides, 0.10 eV (9%) for 13 gaseous dimers and adducts, 0.31 eV (33%) for 9 gas reactions that each exchange two to four F for Cl (half of it from InF₃ alone) and 0.33 eV (35%) for 4 reactions that form gaseous acetylacetonates. In the first two groups its values mostly lie above the enthalpies. On r²SCAN+rVV10's structures the four shares were 4, 8, 50 and 52% in HSE06-D3(BJ); 11, 10, 39 and 46% in rev-vdW-DF2; 43, 42, 41 and 53% in RPBE; 4, 5, 35 and 24% in ωB97M-V.", "Energies are electronic ones, extrapolated to no smearing, with no zero-point, thermal or entropy terms and no spin–orbit coupling. They hold for this slab and coverage, and the slab's size wasn't varied for this case.", "These are differences between minima. No barrier was calculated, nor any decomposition of the ligands, and each gas is the one written molecule, though some would condense or form larger ones.", "A conversion counts from the free reagent and the bare surface, so it includes the binding of all that stays. The merely adsorbed reagent may lie far lower, so a negative value doesn't show that the oxide is etched."], "values": [{"quantity": "energy of the conversion", "definition": "[the starting surface] + B(CH₃)₃ → [the surface with 1 B in place of its Ca atom, and 1 CH₃ adsorbed] + Ca(CH₃)₂", "eV": {"r²SCAN+rVV10": 4.68, "HSE06-D3(BJ)": 4.67, "rev-vdW-DF2": 4.43, "RPBE": 4.0, "ωB97M-V": 4.67}, "agreement": "The 4 methods with dispersion agree on the sign, and span 0.25 eV, or 5% of r²SCAN+rVV10's value. RPBE, without dispersion, has the same sign as r²SCAN+rVV10."}], "states": {"about": "All of these are r²SCAN+rVV10's, unless a key names another method. An atom's number is its place in the cell, and a bonded neighbour is any atom within about 1.3 times the sum of the covalent radii. A slab's gap and edges are those of the whole thin slab at its k-points, surface states and underside included, so they aren't the material's own. Where a molecule has no bound empty level, its LUMO is a state of its box. The dipole is the whole cell's, and is positive where its positive end is on top. Numbers differ from state to state. Positions are those of the reacting atom, its ligands and their bonded neighbours, or of the atoms around a vacancy, with the vacuum along +z.", "each": [{"state": "the starting surface", "formula": "Ca₄₈O₄₈", "bonded_neighbours_Å": {"Ca41": "O55 2.35, O77 2.39, O81 2.39, O76 2.39, O79 2.39"}, "bonds_that_tie_it_to_the_surface_Å": {"Ca41": [2.35, 2.39, 2.39, 2.39, 2.39]}, "bader_charges_e": {"Ca41": 1.54}, "gap_eV": {"r²SCAN+rVV10": 3.33, "HSE06-D3(BJ)": 4.01}, "band_edges_from_the_vacuum_eV": {"r²SCAN+rVV10": {"highest_filled": -4.25, "lowest_empty": -0.92}, "HSE06-D3(BJ)": {"highest_filled": -4.85, "lowest_empty": -0.83}}, "dipole_e_Å": 0.01, "positions_Å": "Ca41 8.44 5.63 13.12; O55 8.44 5.63 10.77; O76 10.78 5.16 13.09; O77 8.91 7.97 13.09; O79 7.97 3.28 13.09; O81 6.09 6.09 13.09"}, {"state": "B(CH₃)₃", "formula": "BC₃H₉", "bonded_neighbours_Å": {"B1": "C10 1.57, C2 1.57, C6 1.57"}, "bader_charges_e": {"B1": 2.08, "C10": -0.67}}, {"state": "the surface with 1 B in place of its Ca atom, and 1 CH₃ adsorbed", "formula": "Ca₄₇BCH₃O₄₈", "other_starts_relaxed_by_dft_lie_higher_by_eV": [0.09], "bonded_neighbours_Å": {"B96": "O78 1.40, O75 1.40, C97 1.59, Ca41 2.62"}, "bonds_that_tie_it_to_the_surface_Å": {"B96": [1.4, 1.4]}, "ligands'_bonds_to_metal_atoms_Å": ["CH₃: C97–B96 1.59"], "bader_charges_e": {"B96": 2.27, "C97": -0.66, "sum over the ligands": -0.74}, "gap_eV": {"r²SCAN+rVV10": 3.32, "HSE06-D3(BJ)": 4.01}, "band_edges_from_the_vacuum_eV": {"r²SCAN+rVV10": {"highest_filled": -4.34, "lowest_empty": -1.03}, "HSE06-D3(BJ)": {"highest_filled": -4.96, "lowest_empty": -0.95}}, "dipole_e_Å": -0.07, "positions_Å": "Ca41 10.47 2.57 13.05; O75 10.34 4.94 13.19; O78 8.32 3.58 13.19; B96 9.04 4.69 13.64; C97 8.50 5.52 14.89; H98 9.00 5.17 15.80; H99 8.73 6.59 14.78; H100 7.42 5.44 15.04"}, {"state": "Ca(CH₃)₂", "formula": "CaC₂H₆", "bonded_neighbours_Å": {"Ca1": "C6 2.37, C2 2.37"}, "bader_charges_e": {"Ca1": 1.51, "C2": -0.58, "C6": -0.58}, "homo_lumo_gap_eV": {"r²SCAN+rVV10": 2.66, "HSE06-D3(BJ)": 3.04}, "positions_Å": "Ca1 7.91 9.30 9.11; C2 8.37 10.82 7.35; H3 7.47 11.32 6.96; H4 9.08 11.63 7.57; H5 8.79 10.28 6.50; C6 7.64 6.96 8.81; H7 8.58 6.40 8.89; H8 6.93 6.45 9.48; H9 7.27 6.76 7.79"}]}, "run_times": ["r²SCAN+rVV10 relaxation in our DFT code, with the learned potential PET-MAD choosing the steps, 3 runs (96 to 100 atoms): 33 to 56 s each on 16 vCPUs (AMD EPYC).", "r²SCAN+rVV10 single point in our DFT code, with a search for lower electronic states, 3 runs (96 to 100 atoms): 51 to 63 s each on 16 vCPUs (AMD EPYC).", "search for low forms with the learned potential PET-MAD and D3(BJ), 4 runs (97 to 100 atoms): 1,175 to 1,567 s each on 16 vCPUs (AMD EPYC, Intel Xeon).", "search for low forms with the learned potential PET-MAD and D3(BJ) (96 atoms): 1,881 s on 32 vCPUs (AMD EPYC).", "rev-vdW-DF2 single point in our DFT code, with a search for lower electronic states, 2 runs (96 to 100 atoms): 46 to 47 s each on 16 vCPUs (AMD EPYC).", "RPBE single point in our DFT code, with a search for lower electronic states, 2 runs (96 to 100 atoms): 28 to 43 s each on 16 vCPUs (AMD EPYC).", "HSE06-D3(BJ) single point in our DFT code, with a search for lower electronic states, 2 runs (96 to 100 atoms): 15 to 23 s each on one H200.", "ωB97M-V single point in our DFT code, with a search for lower electronic states, 2 runs (96 to 100 atoms): 26 to 35 s each on one H200.", "search for a molecule's low forms with the learned potential OrbMol-v2, 2 runs (9 to 13 atoms): 21 s each on 8 vCPUs (AMD EPYC).", "r²SCAN+rVV10 relaxation of a molecule in our DFT code, with the learned potential OrbMol-v2 choosing the steps, 2 runs (9 to 13 atoms): 19 to 22 s each on 16 vCPUs (AMD EPYC).", "r²SCAN+rVV10 single point of a molecule in our DFT code, with a search for lower electronic states, 2 runs (9 to 13 atoms): 42 to 51 s each on 8 vCPUs (AMD EPYC).", "rev-vdW-DF2 single point of a molecule in our DFT code, with a search for lower electronic states, 2 runs (9 to 13 atoms): 24 to 31 s each on 8 vCPUs (AMD EPYC).", "RPBE single point of a molecule in our DFT code, with a search for lower electronic states, 2 runs (9 to 13 atoms): 13 to 14 s each on 8 vCPUs (AMD EPYC).", "HSE06-D3(BJ) single point of a molecule in our DFT code, with a search for lower electronic states, 2 runs (9 to 13 atoms): 37 to 39 s each on 8 vCPUs (AMD EPYC).", "a run of our DFT code that needed more memory, 2 runs (9 to 13 atoms): 46 to 47 s each on 8 vCPUs (AMD EPYC).", "ωB97M-V single point of a molecule in our DFT code, with a search for lower electronic states, 2 runs (9 to 13 atoms): 16 to 24 s each on one H200."]}